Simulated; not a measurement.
{"formula": "Hg5SeS4", "space_group": "P3m1", "property": "electric field gradients and quadrupole couplings", "method": {"name": "r²SCAN+rVV10", "program": "dft", "known_error": "These runs use's own PAW data, which differ from the ground state's."}, "notes": ["The gradients are for atoms at rest. Vzz is the tensor's principal value of largest size. A coupling is the size of eQVzz/h, for the isotope's tabulated quadrupole moment Q (Stone, IAEA, INDC(NDS)-0833, 2021). A site's number counts its element's sites in the structure's order.", "Spin–orbit coupling is left out, which can move the gradients at and beside Hg. In our tests it moved some heavy elements' by next to nothing, and Bi's in Bi₂Se₃ by over half."], "caution": "Some of these results are doubtful; see the notes after them.", "values": {"sites": {"Hg1": {"Vzz_1e21_V_per_m2": 4.4, "asymmetry": 0.0, "Vzz_axis": "along c (towards a neighbouring Se)", "isotope": "201Hg", "quadrupole_coupling_size_MHz": 41.2, "highest_NQR_line_MHz": 20.6}, "Hg2": {"Vzz_1e21_V_per_m2": 0.98, "asymmetry": 0.0, "Vzz_axis": "along c (towards a neighbouring S)", "isotope": "201Hg", "quadrupole_coupling_size_MHz": 9.14, "highest_NQR_line_MHz": 4.57}, "Hg3": {"Vzz_1e21_V_per_m2": 0.68, "asymmetry": 0.0, "Vzz_axis": "along c (towards a neighbouring S)", "isotope": "201Hg", "quadrupole_coupling_size_MHz": 6.4, "highest_NQR_line_MHz": 3.2}, "Hg4": {"Vzz_1e21_V_per_m2": 0.27, "asymmetry": 0.0, "Vzz_axis": "along c (towards a neighbouring S)", "isotope": "201Hg", "quadrupole_coupling_size_MHz": 2.48, "highest_NQR_line_MHz": 1.24}, "Hg5": {"Vzz_1e21_V_per_m2": 3.62, "asymmetry": 0.0, "Vzz_axis": "along c (towards a neighbouring Se)", "isotope": "201Hg", "quadrupole_coupling_size_MHz": 33.9, "highest_NQR_line_MHz": 17.0}, "Hg6": {"Vzz_1e21_V_per_m2": 1.08, "asymmetry": 0.0, "Vzz_axis": "along c (towards a neighbouring S)", "isotope": "201Hg", "quadrupole_coupling_size_MHz": 10.1, "highest_NQR_line_MHz": 5.07}, "Hg7": {"Vzz_1e21_V_per_m2": 0.82, "asymmetry": 0.0, "Vzz_axis": "along c (towards a neighbouring S)", "isotope": "201Hg", "quadrupole_coupling_size_MHz": 7.69, "highest_NQR_line_MHz": 3.84}, "Hg8": {"Vzz_1e21_V_per_m2": 0.51, "asymmetry": 0.0, "Vzz_axis": "along c (towards a neighbouring S)", "isotope": "201Hg", "quadrupole_coupling_size_MHz": 4.75, "highest_NQR_line_MHz": 2.38}, "Hg9": {"Vzz_1e21_V_per_m2": -2.42, "asymmetry": 0.0, "Vzz_axis": "along c (towards a neighbouring S)", "isotope": "201Hg", "quadrupole_coupling_size_MHz": 22.7, "highest_NQR_line_MHz": 11.3}, "Hg10": {"Vzz_1e21_V_per_m2": -2.24, "asymmetry": 0.0, "Vzz_axis": "along c (towards a neighbouring S)", "isotope": "201Hg", "quadrupole_coupling_size_MHz": 21.0, "highest_NQR_line_MHz": 10.5}, "Se1": {"Vzz_1e21_V_per_m2": 5.11, "asymmetry": 0.0}, "Se2": {"Vzz_1e21_V_per_m2": 4.76, "asymmetry": 0.0}, "S1": {"Vzz_1e21_V_per_m2": -0.58, "asymmetry": 0.0, "isotope": "33S", "quadrupole_coupling_size_MHz": 0.973, "highest_NQR_line_MHz": 0.486}, "S2": {"Vzz_1e21_V_per_m2": -0.53, "asymmetry": 0.0, "isotope": "33S", "quadrupole_coupling_size_MHz": 0.893, "highest_NQR_line_MHz": 0.447}, "S3": {"Vzz_1e21_V_per_m2": -0.44, "asymmetry": 0.0, "isotope": "33S", "quadrupole_coupling_size_MHz": 0.745, "highest_NQR_line_MHz": 0.372}, "S4": {"Vzz_1e21_V_per_m2": -0.58, "asymmetry": 0.0, "isotope": "33S", "quadrupole_coupling_size_MHz": 0.975, "highest_NQR_line_MHz": 0.487}, "S5": {"Vzz_1e21_V_per_m2": -0.56, "asymmetry": 0.0, "isotope": "33S", "quadrupole_coupling_size_MHz": 0.943, "highest_NQR_line_MHz": 0.472}, "S6": {"Vzz_1e21_V_per_m2": -0.5, "asymmetry": 0.0, "isotope": "33S", "quadrupole_coupling_size_MHz": 0.832, "highest_NQR_line_MHz": 0.416}, "S7": {"Vzz_1e21_V_per_m2": -0.22, "asymmetry": 0.0, "isotope": "33S", "quadrupole_coupling_size_MHz": 0.374, "highest_NQR_line_MHz": 0.187}, "S8": {"Vzz_1e21_V_per_m2": -0.23, "asymmetry": 0.0, "isotope": "33S", "quadrupole_coupling_size_MHz": 0.394, "highest_NQR_line_MHz": 0.197}}}, "structure": {"cell": {"a": 4.202, "c": 34.363}, "sites": [["Hg", "1a", 0, 0, 0], ["Hg", "1a", 0, 0, 0.1966], ["Hg", "1a", 0, 0, 0.3932], ["Hg", "1a", 0, 0, 0.5898], ["Hg", "1a", 0, 0, 0.7948], ["Hg", "1b", "1/3", "2/3", 0.0983], ["Hg", "1b", "1/3", "2/3", 0.2949], ["Hg", "1b", "1/3", "2/3", 0.4915], ["Hg", "1b", "1/3", "2/3", 0.6876], ["Hg", "1b", "1/3", "2/3", 0.8927], ["Se", "1a", 0, 0, 0.7173], ["Se", "1a", 0, 0, 0.9223], ["S", "1a", 0, 0, 0.1219], ["S", "1a", 0, 0, 0.3185], ["S", "1a", 0, 0, 0.5152], ["S", "1b", "1/3", "2/3", 0.0236], ["S", "1b", "1/3", "2/3", 0.2202], ["S", "1b", "1/3", "2/3", 0.4169], ["S", "1b", "1/3", "2/3", 0.6136], ["S", "1b", "1/3", "2/3", 0.8186]], "relaxed_in": "r²SCAN+rVV10", "starting_structure": "a calculated one from the Alexandria database"}, "ground_state": {"method": "r²SCAN+rVV10", "program": "dft", "energy_above_hull_meV_per_atom": 45, "magnetic_order": "none"}, "notes_on_the_results": {"notes": ["At Hg4, a coarser mesh of k-points changes the gradient by 15%.", "At Se1, Se2, S1, S2, S3, S4, S5, S6, S7 and S8, a coarser mesh of k-points may change the gradient by up to a quarter, or by 0.04 × 10²¹ V/m² where it is small.", "We haven't compared a gradient at Hg1, Hg2, Hg3, Hg4, Hg5, Hg6, Hg7, Hg8, Hg9 and Hg10 with measurement, so the known error doesn't cover it.", "The remaining notes are on the crystal's structure and ground state.", "The ground state's bands, in r²SCAN+rVV10, touch or overlap only slightly, and that functional can close a real gap."]}, "run_times": {"this_property": ["r²SCAN+rVV10 single point with electric field gradients (20 atoms, 450 k-points): 2.5 min on 4 vCPUs (Intel Xeon).", "r²SCAN+rVV10 single point with electric field gradients on a coarser k-mesh as a check (20 atoms, 225 k-points): 3.6 min on 4 vCPUs (Intel Xeon).", "Together these used 25 vCPU-minutes."]}}